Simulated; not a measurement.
{"film": "amorphous sp²-bonded BN", "guest": "Pt", "charge": "0", "method": "Plane-wave PAW DFT in our DFT code, at Γ, in fixed periodic cells with one added atom of the guest. Many starts were proposed by a learned potential, and r²SCAN found every structure here, with a cutoff of 330 eV, coarse grids and a held total spin. Energies are single points at those structures, with a free spin and the program's search for lower electronic states, in r²SCAN, r²SCAN+rVV10 and PBEsol at 570 eV, and in HSE06 and DD-PBE0 at 510 eV. (The cutoffs are smooth, and the program's warnings quote their upper ends, 10% higher.) Another method may prefer another site, spin or path than r²SCAN's. DD-PBE0 is PBE0 with 1/ε∞ of exact exchange, here 0.27. A full shell with a wide gap was tested for a magnetic state only in r²SCAN. There is no spin–orbit coupling, and no thermal or zero-point term. A cell's highest filled and lowest empty Kohn–Sham levels are given where they lie at the guest, shifted for its images, which can put them outside the gap.", "cells": "The film is modelled by 5 periodic cells, with no surface, which were chosen from 12 for a low energy and a wide gap. Each was built from chosen groups, with no dangling bond, by Wooten, Winer and Weaire's bond switching on our own rough springs, at a chosen 2.1 g/cm³, so its chemistry is assumed, and a deposited film has more defects. The learned potential PET-MAD-S 1.6 then relaxed each, with or without a brief anneal, and kept whichever of 20 or more local disturbances lowered it, and r²SCAN+rVV10 relaxed it to zero stress. This record uses 3 of them.", "check_against_measurements": "This film and charge haven't been checked. In the method's main check, which it missed, singly charged ions' barriers in SiO₂ and As₂Se₃ were about a quarter too low. Six looser comparisons were from 56% too low to 31% too high, and four disputed or doubtful measurements were missed by factors of 2 to 9.", "known_errors": "Cells' barriers scatter by a median 21% of their mean. A missed chain leaves a barrier too high, and a missed site too low. Searched twice as hard from another seed, 11 barriers under 2.8 eV moved by a mean of 7% (37% at worst). Higher ones are usually too high: 11 moved by a mean of 12% (39% at worst), mostly downwards. The RPA, at r²SCAN's structures, differed from 113 full shells' barriers by a mean of 4%, and VASP's r²SCAN from 14 barriers by 1%. In cells four times as large, 9 barriers at charge +1 moved by a mean of 1.4%, and 3 other saddles weren't found again. Real films have rarer and deeper traps, and other defects, than a few small cells do.", "film_alone": {"atoms_in_a_cell": {"B": 66, "N": 66}, "density_g_per_cm3": 2.14, "r²SCAN_permittivity_at_Γ_as_a_median_of_three_cells": {"static": 5.74, "optical": 3.69}, "gap_at_Γ_eV": {"r²SCAN": 2.53, "r²SCAN+rVV10": 2.5, "PBEsol": 1.99, "HSE06": 3.39, "DD-PBE0": 4.33}, "flaws_summed_over_these_cells": {"B with 4 bonds": 2}}, "definitions": "A cell's barrier is the highest top on the lowest chain of hops found that takes the guest from its lowest site to a site at least 10 Å away, and counts from the lowest site. The search, in r²SCAN, pulled the guest from the low sites in many directions, ran elastic bands between some of them, converged the saddles that mattered, and relaxed to both sides of each. The other methods were run only at the first site and r²SCAN's one or two highest tops, so they can miss their own highest. It's that atom's own barrier, with no field and no other defect. The charge is the whole cell's, and the barrier has no correction for its images. The film's strain energy is that of its atoms as they stand, with the guest taken away, over the untouched film. Its lasting change compares the last site with the first, each emptied and relaxed. Two of the film's atoms count as bonded up to 0.33 Å over their covalent radii's sum, unless both are Si, Ge, B or P and they share two or more N, O or C neighbours. A bond is listed as broken or made only if their distance also changes by over 0.5 Å, and a metal's contacts with metals, Si or Ge aren't listed.", "this_charge's_mean_energy_over_the_stablest_at_mid-gap_eV": {"r²SCAN": 0.0, "HSE06": 0.0}, "methods_spread_percent_of_r²SCAN's": 4, "methods_agree_on_the_cells'_order": true, "by_cell": {"cell 1": {"search": "6 paths that a learned potential proposed, 1085 pulls (87 of them drawing together atoms of the film that had lost a bond) and 22 bands met 352 sites and 94 converged saddles, in 64,216 force calls, of which the last 14,844 gained little or nothing.", "r²SCAN": {"lowest_site": {"film's_bonds_changed": {"broken": {"B–N": 7}, "made": {"B–N": 11}}, "neighbours_Å": "B 1.92, N 2.15, N 2.27", "guest's_Bader_charge_e": -0.2, "cell's_moment_μB": 0, "film's_strain_energy_eV": -1.13, "atoms_within_3.6_Å_of_the_guest_xyz": "B 0.01 -1.90 0.28; N 1.63 -0.63 -1.25; N -1.53 -0.01 1.68; N -0.59 -2.33 1.48; B -1.32 1.39 2.12; N 0.71 -2.76 -0.67; B -1.00 -1.23 2.50; B 1.60 -2.07 -1.52; B 3.00 -0.59 -0.25; B 1.72 0.12 -2.54; N 3.04 0.50 0.86; B -3.02 -0.06 1.39; N -1.91 2.39 1.32; N 0.25 -0.78 3.30; B -2.82 2.04 0.23; N -3.41 0.71 0.25"}, "highest_top": {"distance_from_the_lowest_site_Å": 3.4, "film's_bonds_changed_since_then": {"broken": {"B–N": 2}, "made": {"B–N": 1}}, "neighbours_Å": "N 2.11, B 2.23, N 2.55, B 2.64", "guest's_Bader_charge_e": -0.04, "cell's_moment_μB": 0, "highest_filled_level": {"over_the_film's_valence_edge_eV": 0.17, "share_on_the_guest": 0.64}, "lowest_empty_level": {"over_the_film's_valence_edge_eV": 2.12, "share_on_the_guest": 0.41}, "film's_strain_energy_eV": -1.74, "atoms_within_3.6_Å_of_the_guest_xyz": "N -1.74 -1.12 -0.40; B -1.03 -0.99 -1.71; N 2.32 -0.78 -0.71; N 0.23 -1.70 -1.96; B 1.41 -1.93 -1.12; B -2.64 0.05 -0.22; B 2.40 0.48 -1.51; N 2.54 1.74 -0.83; B -2.16 -2.31 0.44; N -3.02 0.43 1.09; B 3.28 -0.73 0.49; B -2.64 -0.53 2.08; N -3.09 0.82 -1.32; N -1.91 -0.65 -2.90"}, "hops": [{"top_eV": 2.76, "neighbours_at_the_top_Å": "B 1.95, B 2.42, N 2.43, N 2.50, N 2.61", "next_site_eV": 1.47, "neighbours_there_Å": "B 2.02, N 2.14, N 2.16, B 2.51", "guest_moves_Å": 3.2, "film's_largest_move_Å": 0.7}, {"top_eV": 2.59, "neighbours_at_the_top_Å": "N 2.15, B 2.21, N 2.40, N 2.64", "next_site_eV": 1.51, "neighbours_there_Å": "B 2.06, N 2.15, N 2.19, B 2.38", "guest_moves_Å": 0.1, "film's_largest_move_Å": 1.0, "lesser_sites_passed": 3}, {"top_eV": 4.13, "neighbours_at_the_top_Å": "N 2.11, B 2.23, N 2.55, B 2.64", "next_site_eV": 2.07, "neighbours_there_Å": "N 2.12, N 2.17, B 2.18, B 2.18", "guest_moves_Å": 7.7, "film's_largest_move_Å": 0.7, "lesser_sites_passed": 7}, {"top_eV": 3.08, "neighbours_at_the_top_Å": "B 2.12, N 2.22, B 2.25", "next_site_eV": 2.45, "neighbours_there_Å": "N 2.10, B 2.14, B 2.15, N 2.26, B 2.41", "guest_moves_Å": 1.3, "film's_largest_move_Å": 0.4}, {"top_eV": 3.77, "neighbours_at_the_top_Å": "N 1.97, N 2.15, B 2.47, N 2.50, B 2.61", "next_site_eV": 2.07, "guest_moves_Å": 2.8, "film's_largest_move_Å": 0.6, "lesser_sites_passed": 1}, {"top_eV": 3.52, "neighbours_at_the_top_Å": "B 1.93, N 2.19, N 2.19, B 2.24, N 2.25, B 2.36", "next_site_eV": 2.8, "neighbours_there_Å": "B 2.00, N 2.08, N 2.08, B 2.14", "guest_moves_Å": 3.1, "film's_largest_move_Å": 0.4, "lesser_sites_passed": 1}], "film's_bonds_changed_at_the_end": {"broken": {"B–N": 3}, "made": {"B–N": 1}}, "lasting_change_in_the_film_eV": -0.19}}, "cell 2": {"search": "12 paths that a learned potential proposed, 205 pulls and 6 bands met 100 sites and 40 converged saddles, in 9,866 force calls, of which the last 3,788 gained little or nothing.", "r²SCAN": {"lowest_site": {"film's_bonds_changed": {"broken": {"B–N": 1}, "made": {"B–N": 2}}, "neighbours_Å": "N 2.05, N 2.07, B 2.10, B 2.23", "guest's_Bader_charge_e": -0.02, "cell's_moment_μB": 0, "film's_strain_energy_eV": -1.44, "atoms_within_3.6_Å_of_the_guest_xyz": "N -0.20 -0.49 -1.98; N 0.64 0.37 1.93; B -0.77 0.97 -1.70; B -2.01 -0.97 0.13; B 1.24 -0.66 -2.25; B 0.78 -1.00 2.49; B -1.16 -1.64 -2.05; B -0.47 1.03 2.65; N -1.80 -1.80 1.39; N 0.58 -2.25 1.75; N 0.10 2.16 -2.01; N -2.16 -1.80 -1.12; B 2.01 1.09 2.02; N -3.05 0.13 0.04; N 2.02 0.53 -2.42; N -2.20 0.98 -2.17; B -0.73 -2.81 1.69; B 1.35 1.76 -2.64; N -0.77 2.42 2.54"}, "highest_top": {"distance_from_the_lowest_site_Å": 3.5, "film's_bonds_changed_since_then": "none", "neighbours_Å": "B 2.05, N 2.14, N 2.62", "guest's_Bader_charge_e": -0.03, "cell's_moment_μB": 0, "highest_filled_level": {"over_the_film's_valence_edge_eV": 0.02, "share_on_the_guest": 0.48}, "lowest_empty_level": {"over_the_film's_valence_edge_eV": 1.78, "share_on_the_guest": 0.42}, "film's_strain_energy_eV": -1.9, "atoms_within_3.6_Å_of_the_guest_xyz": "B 1.44 0.12 -1.45; N 1.43 0.99 1.24; B 2.32 -0.05 0.62; B 0.71 0.37 2.35; N -2.01 -0.12 1.67; N 1.00 -1.27 -2.10; N 0.19 -0.97 2.51; N 1.20 1.32 -2.23; N 2.79 0.11 -0.75; B -2.73 0.82 -0.77; B -2.16 1.31 1.55; N -2.50 1.76 0.26; B -1.26 -0.75 2.74; N -2.11 1.10 -2.02; B -2.94 -0.86 0.85; B 0.16 -2.46 -2.03; B 1.56 2.49 1.43; B 0.50 -2.40 2.47; N 3.00 -0.91 1.60; N -3.54 -0.32 -0.34; B -0.50 2.44 2.60"}, "hops": [{"top_eV": 1.24, "neighbours_at_the_top_Å": "N 2.03, B 2.10, N 2.36", "next_site_eV": 0.4, "neighbours_there_Å": "N 2.05, N 2.10, B 2.12, B 2.37", "guest_moves_Å": 1.3, "film's_largest_move_Å": 0.3}, {"top_eV": 1.0, "neighbours_at_the_top_Å": "N 2.15, B 2.15, N 2.28, B 2.32, N 2.53", "next_site_eV": 0.44, "neighbours_there_Å": "N 2.12, N 2.15, B 2.24, B 2.24, B 2.29", "guest_moves_Å": 1.2, "film's_largest_move_Å": 0.4}, {"top_eV": 1.89, "neighbours_at_the_top_Å": "B 2.05, N 2.14, N 2.62", "next_site_eV": 1.27, "guest_moves_Å": 2.2, "film's_largest_move_Å": 0.4}, {"top_eV": 1.73, "neighbours_at_the_top_Å": "N 2.07, B 2.23, B 2.24, N 2.25, N 2.44", "next_site_eV": 1.18, "neighbours_there_Å": "N 2.10, B 2.12, N 2.13, B 2.29", "guest_moves_Å": 1.8, "film's_largest_move_Å": 0.5, "lesser_sites_passed": 1}, {"top_eV": 1.81, "neighbours_at_the_top_Å": "N 2.20, B 2.21, B 2.35, B 2.35, B 2.50, N 2.60", "next_site_eV": 0.68, "neighbours_there_Å": "N 2.06, N 2.10, B 2.29, B 2.54", "guest_moves_Å": 3.3, "film's_largest_move_Å": 0.3, "lesser_sites_passed": 2}, {"top_eV": 1.5, "neighbours_at_the_top_Å": "N 2.06, N 2.21, B 2.22, B 2.27", "next_site_eV": 0.0, "neighbours_there_Å": "N 2.05, N 2.07, B 2.10, B 2.23", "guest_moves_Å": 2.4, "film's_largest_move_Å": 0.5, "lesser_sites_passed": 1}], "film's_bonds_changed_at_the_end": "none", "lasting_change_in_the_film_eV": 0.0}}, "cell 3": {"search": "153 pulls and 10 bands met 83 sites and 16 converged saddles, in 7,071 force calls, of which the last 4,334 gained little or nothing.", "r²SCAN": {"lowest_site": {"film's_bonds_changed": {"broken": {"B–N": 3}, "made": {"B–N": 5}}, "neighbours_Å": "N 2.00, N 2.16, B 2.17, B 2.17", "guest's_Bader_charge_e": -0.06, "cell's_moment_μB": 0, "highest_filled_level": {"over_the_film's_valence_edge_eV": 0.38, "share_on_the_guest": 0.24}, "film's_strain_energy_eV": -1.58, "atoms_within_3.6_Å_of_the_guest_xyz": "N -0.82 -1.67 -0.74; N 0.43 2.09 0.31; B 0.07 -1.34 1.71; B -0.99 1.86 0.55; B -0.34 -1.85 -2.02; B -1.73 -2.14 0.23; B 0.87 2.40 -1.08; N -1.98 1.91 -0.55; N -1.35 -1.97 1.60; B 1.31 2.14 1.47; N 1.10 -2.45 1.30; N -0.18 -0.64 -2.91; N 0.38 -0.50 3.00; B 2.12 -2.23 0.24; B -2.98 0.89 -0.23; N -0.12 2.47 -2.12; N -1.57 2.22 1.83; B 1.09 0.00 -3.11; N 2.02 -2.36 -1.22; B -1.50 2.36 -1.84; B 0.17 0.93 3.40; N 0.82 2.05 2.82; N -3.33 0.60 1.19"}, "highest_top": {"distance_from_the_lowest_site_Å": 7.2, "film's_bonds_changed_since_then": "none", "neighbours_Å": "B 2.12, B 2.13, B 2.15, B 2.19, N 2.36", "guest's_Bader_charge_e": -0.12, "cell's_moment_μB": 0, "film's_strain_energy_eV": -1.74, "atoms_within_3.6_Å_of_the_guest_xyz": "B 0.29 0.91 1.90; B 0.59 0.49 -1.98; B -1.61 -1.21 0.77; B 0.77 2.04 -0.19; N 1.60 1.29 -1.16; N -2.18 0.12 1.09; N -1.86 -1.61 -0.62; N 0.84 2.15 1.25; N -0.66 -1.98 1.61; N 1.04 -0.30 2.42; N 0.93 -0.86 -2.44; N -0.57 1.16 -2.53; B -1.06 -2.59 -1.28; B 0.15 -1.41 2.77; B -1.89 0.76 -2.37; N -0.85 1.19 2.87; B -0.05 -3.14 0.99; B -2.05 0.53 2.54; N -0.06 3.18 -1.07; B 3.02 1.01 -1.33; B -3.04 -1.28 -1.41"}, "hops": [{"top_eV": 1.8, "next_site_eV": 0.85, "neighbours_there_Å": "N 2.06, N 2.10, B 2.33", "guest_moves_Å": 3.2, "film's_largest_move_Å": 0.3, "lesser_sites_passed": 1}, {"top_eV": 1.97, "neighbours_at_the_top_Å": "N 2.16, B 2.19, N 2.33, B 2.78", "next_site_eV": 1.31, "neighbours_there_Å": "N 2.05, B 2.19, N 2.24", "guest_moves_Å": 1.4, "film's_largest_move_Å": 0.2}, {"top_eV": 2.16, "neighbours_at_the_top_Å": "B 2.08, N 2.10, N 2.11, B 2.19, B 2.23, N 2.30, N 2.62", "next_site_eV": 1.15, "neighbours_there_Å": "N 2.03, N 2.12, B 2.13, B 2.15, B 2.34, B 2.61, B 2.73", "guest_moves_Å": 4.0, "film's_largest_move_Å": 0.6, "lesser_sites_passed": 3}, {"neighbours_at_the_top_Å": "B 2.12, B 2.13, B 2.15, B 2.19, N 2.36", "next_site_eV": 1.51, "neighbours_there_Å": "B 2.18, N 2.20, N 2.23, B 2.66", "guest_moves_Å": 2.8, "film's_largest_move_Å": 0.6, "lesser_sites_passed": 2}, {"top_eV": 2.21, "neighbours_at_the_top_Å": "N 2.06, B 2.08", "next_site_eV": 0.34, "neighbours_there_Å": "N 2.08, N 2.11, B 2.17, B 2.49", "guest_moves_Å": 2.4, "film's_largest_move_Å": 1.0}, {"top_eV": 1.45, "neighbours_at_the_top_Å": "N 2.05, B 2.12", "next_site_eV": 1.4, "neighbours_there_Å": "N 2.09, B 2.17, N 2.44", "guest_moves_Å": 0.9, "film's_largest_move_Å": 1.0}], "film's_bonds_changed_at_the_end": "none", "lasting_change_in_the_film_eV": 0.0}}}, "doubts": ["Some of these results are doubtful; see the notes after them."], "notes_on_the_results": {"doubts": ["At the lowest site in cell 1, the guest binds to or undoes a flaw of the cell's own (B with 4 bonds), which may hold some of the charge, and may be rarer in a real film."]}, "run_times": ["further relaxations at one charge, in r²SCAN at the searches' cutoff, in our DFT code, 3 runs (133 atoms): 100 to 103 s each on one H100.", "a stretch of the search for hops, in r²SCAN at the searches' cutoff, in our DFT code, 6 runs (133 atoms): 301 to 3,716 s each on one H100.", "searches for saddles and their ends with a learned potential, and not DFT, 4 runs (133 atoms): 525 to 615 s each on one shared H100.", "saddles from proposed paths, in r²SCAN at the searches' cutoff, in our DFT code, 2 runs (133 atoms): 217 to 234 s each on one H100.", "bands that could complete a lower chain, in r²SCAN at the searches' cutoff, in our DFT code, 2 runs (133 atoms): 47 to 73 s each on one H100.", "single points in r²SCAN, with the search for lower states, in our DFT code, 12 runs (132 to 133 atoms): 69 to 761 s each on 8 vCPUs (AMD EPYC 9755).", "single points in r²SCAN, then r²SCAN+rVV10, then PBEsol, with the search for lower states, in our DFT code, 7 runs (133 atoms): 119 to 213 s each on 8 vCPUs (AMD EPYC 9755).", "single points in HSE06, then DD-PBE0, with the search for lower states, in our DFT code, 7 runs (133 atoms): 26 to 36 s each on one H100.", "relaxations of the film with the guest taken out, in r²SCAN at the searches' cutoff, in our DFT code, 3 runs (132 atoms): 198 to 646 s each on 4 vCPUs (AMD EPYC 9755)."]}